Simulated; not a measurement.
{"formula": "Fe2IrPt", "space_group": "P4/mmm", "property": "optical response and colour of a metal", "method": {"name": "r²SCAN", "program": "dft", "known_error": "In our tests on 21 metals, its reflectance near 633 nm missed the measured one by 4 percentage points in the median, but by 19 to 28 in copper, TiN and AuAl₂, and in an earlier test by 38 in VN."}, "notes": ["The spectrum is that of independent particles, without local fields or spin–orbit coupling. The free electrons' damping isn't calculated, but taken as 0.1 eV. The transitions between bands are smeared by 0.1 eV, and their lifetimes, which would smooth peaks and dips, are left out.", "A reflectance is a flat surface's at normal incidence, and the colour is that of its mirror reflection in daylight. They and ε are means over polarisations. The film is free-standing and has that mean ε, and the sunlight is AM1.5G. The sphere is far smaller than the wavelength, and a value for a range is a mean over photon energy.", "These are the figures of the magnetic order that is given, and can change much with that order. The plasma energy and colour can be far off if the moments are false.", "The lowest plasmon is taken as the first energy at which ε₁ rises through zero with an ε₂ under 2, or under 5 if that zero is sharp. The strongest peak of energy loss can lie far higher. Over 8 eV ε₁ often grazes zero, so the plasmon can be many eV wide, and another zero could have counted. Its energy hasn't been tested against measurement.", "The remaining notes are on the crystal's structure and ground state.", "r²SCAN can give a metal moments that are too large, or that the real one lacks, and can choose the wrong order."], "values": {"unscreened_plasma_energy_of_free_electrons_eV": 4.48, "least_unscreened_plasma_energy_over_polarisations_eV": 3.58, "polarisation_of_plasmon_and_onset": "along c", "lowest_plasmon_eV": 20.02, "interband_onset_eV": null, "reflectance_percent": {"450 nm": 68, "550 nm": 67, "633 nm": 63, "650 nm": 64}, "permittivity_at_633_nm": {"ε1": 6.3, "ε2": 41}, "interband_ε2": {"0.5 eV": 29, "0.75 eV": 26, "1 eV": 37, "1.25 eV": 47, "1.5 eV": 41, "2 eV": 42, "3 eV": 22, "5 eV": 7.2}, "colour_CIELAB": {"L*": 85, "a*": -2, "b*": -1, "C*": 3}, "sunlight_absorbed_by_an_opaque_piece_percent": 36, "daylight_through_a_10_nm_film_percent": 8, "width_of_hyperbolic_range_eV": 0.0, "absorption_of_a_small_sphere_in_water_um2_per_um3": {"400 to 700 nm": 7.8, "700 to 1350 nm": 2.7}, "mean_interband_ε2_from_800_to_2500_nm": 36}, "structure": {"cell": {"a": 2.782, "c": 7.035}, "sites": [["Fe", "2g", 0, 0, 0.2416], ["Ir", "1c", 0.5, 0.5, 0], ["Pt", "1d", 0.5, 0.5, 0.5]], "relaxed_in": "r²SCAN", "starting_structure": "a calculated one from the Alexandria database"}, "ground_state": {"method": "r²SCAN", "program": "dft", "energy_above_hull_meV_per_atom": 0, "magnetic_order": "antiferromagnetic"}, "notes_on_the_results": {"notes": ["The free electrons' plasma energy is 4.48 eV (3.6 across c and 5.9 along c). The plasmon is given for light polarised along c, where the crystal conducts best. That polarisation's ε₁ first rises through zero at 0.85 eV, but with an ε₂ of 27 that is too damped to count as a plasmon. The lowest zero that is sharp, or has little loss, is the plasmon at 20.02 eV.", "Up to 8 eV, the mean ε₂ of the transitions between bands has a local peak of 47 at 1.3 eV. For light polarised along c, the ε₂ of the transitions between bands is already over 1 at 0.3 eV, the lowest energy that is looked at, so no onset is given. A clear window, in which it stays under 1 just above the plasmon, is looked for only where the plasmon lies under 5 eV.", "At 633 nm, depending on the polarisation, it reflects 64% across c and 60% along c, a contrast of 4 points.", "The absorption of a small sphere of it in water has no strong, clear peak between 0.5 and 5 eV, but rises to 71 μm² per μm³ by 5 eV. The sphere's plasmon needs ε₁ near −3.5 and a small ε₂.", "From 0.50 eV to 0.85 eV, ε₁ is negative for one polarisation and positive for another, and that is the widest of several such stretches. But to count as hyperbolic it has to be larger in size than ε₂ in both, and no such range is 0.05 eV wide. Within that stretch it comes nearest at 0.73 eV, where ε is 26 + 34i across c and −21 + 25i along c."]}, "run_times": {"this_property": ["r²SCAN single point with independent-particle optics (8 atoms, 810 k-points, 405-point k-mesh for the optics, 143 bands, k·p interpolation between the k-points, spin-polarised): 3.9 min on 4 vCPUs (Intel Xeon)."]}}